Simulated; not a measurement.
{"formula": "CaNi6Ga4", "space_group": "P-6m2", "property": "electric field gradients and quadrupole couplings", "method": {"name": "r²SCAN", "program": "our DFT code", "known_error": "In our tests on 74 crystals, 83 quadrupole couplings of various elements lay typically 10% from the measured ones, and within 25% four times in five, though small ones can be far off."}, "notes": ["The gradients are for atoms at rest. Vzz is the tensor's principal value of largest size. A coupling is the size of eQVzz/h, for the isotope's tabulated quadrupole moment Q (Stone, IAEA, INDC(NDS)-0833, 2021). A site's number counts its element's sites in the structure's order."], "caution": "Some of these results are doubtful; see the notes after them.", "values": {"sites": {"Ca": {"Vzz_1e21_V_per_m2": -1.2, "asymmetry": 0.0, "isotope": "43Ca", "quadrupole_coupling_size_MHz": 1.18, "highest_NQR_line_MHz": 0.253}, "Ni1": {"Vzz_1e21_V_per_m2": -0.98, "asymmetry": 0.85, "isotope": "61Ni", "quadrupole_coupling_size_MHz": 3.86, "highest_NQR_line_MHz": 2.15}, "Ni2": {"Vzz_1e21_V_per_m2": 0.81, "asymmetry": 0.15, "isotope": "61Ni", "quadrupole_coupling_size_MHz": 3.17, "highest_NQR_line_MHz": 1.59}, "Ga1": {"Vzz_1e21_V_per_m2": -1.62, "asymmetry": 0.0, "Vzz_axis": "along c", "isotope": "69Ga", "quadrupole_coupling_size_MHz": 6.7, "highest_NQR_line_MHz": 3.35}, "Ga2": {"Vzz_1e21_V_per_m2": 5.63, "asymmetry": 0.44, "Vzz_axis": "at right angles to c", "isotope": "69Ga", "quadrupole_coupling_size_MHz": 23.3, "highest_NQR_line_MHz": 12.0}}}, "structure": {"cell": {"a": 6.785, "c": 3.752}, "sites": [["Ca", "1a", 0, 0, 0], ["Ni", "3j", 0.5339, 0.4661, 0], ["Ni", "3k", 0.2078, 0.7922, 0.5], ["Ga", "1c", "1/3", "2/3", 0], ["Ga", "3k", 0.8011, 0.1989, 0.5]], "relaxed_in": "r²SCAN", "starting_structure": "a calculated one from the Alexandria database"}, "ground_state": {"method": "r²SCAN", "program": "our DFT code", "energy_above_hull_meV_per_atom": 57, "magnetic_order": "none"}, "notes_on_the_results": {"notes": ["By Löwdin's projections, Ga1's p orbital along the axis of Vzz holds 0.89 electrons, and the two across it 0.90 each on average; Ga2's p orbital along the axis of Vzz holds 0.77 electrons, and the two across it 0.87 each on average. These counts move charge from anions to cations, so they compare only between sites with like neighbours, and to about 0.03 electron. In our tests an imbalance of under 0.2 electron followed the gradient poorly.", "The gradient at Ni1 and Ni2 is less sure than the known error says. In our repeats of gradients over 0.3 × 10²¹ V/m² that passed our other checks, our DFT code's and VASP's sizes differed by over a quarter at 17 of 48 sites of Ni and 12 of 44 of Ir, against 4% of all others.", "At Ca, Ni1 and Ni2, a coarser mesh of k-points may change the gradient by up to a quarter, or by 0.04 × 10²¹ V/m² where it is small.", "Where the asymmetry is near 1, Vzz's sign and axis say little."]}, "run_times": {"this_property": ["Our DFT code, r²SCAN single point with electric field gradients (11 atoms, 1,700 k-points): 18 s on 16 vCPUs (AMD EPYC).", "Our DFT code, r²SCAN single point with electric field gradients (11 atoms, 832 k-points): 28 s on 4 vCPUs (AMD EPYC).", "Our DFT code, r²SCAN single point (11 atoms, 832 k-points): 48 s on 4 vCPUs (AMD EPYC).", "Together these used 9.9 vCPU-minutes."]}}